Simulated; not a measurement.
{"formula": "C8H13NO3S", "space_group": "P2_1", "property": "electric field gradients and quadrupole couplings", "method": {"name": "r²SCAN+rVV10", "program": "dft", "known_error": "In our tests on 74 crystals, 83 quadrupole couplings of various elements lay typically 10% from the measured ones, and within 25% four times in five, though small ones can be far off."}, "notes": ["The gradients are for atoms at rest. Vzz is the tensor's principal value of largest size. A coupling is the size of eQVzz/h, for the isotope's tabulated quadrupole moment Q (Stone, IAEA, INDC(NDS)-0833, 2021). A site's number counts its element's sites in the structure's order.", "Our tests had no ²H, and no ¹⁴N in a molecule. Where water or a CH₃, NH₃ or NH₄ group turns, a measured coupling is an average, and can be far smaller.", "The remaining notes are on the crystal's structure and ground state.", "In a crystal of molecules, the gap in r²SCAN+rVV10 was typically 35 to 45% narrower than by G₀W₀ in our tests."], "caution": "Some of these results are doubtful; see the notes after them.", "structure": {"cell": {"a": 5.041, "b": 17.544, "c": 5.69, "beta": 107.53}, "sites": [["C", "2a", 0.0595, 0, 0.157], ["C", "2a", 0.1032, 0.0101, 0.8998], ["C", "2a", 0.135, 0.4567, 0.2315], ["C", "2a", 0.1394, 0.6243, 0.2789], ["C", "2a", 0.2116, 0.7991, 0.6301], ["C", "2a", 0.3448, 0.7377, 0.5152], ["C", "2a", 0.4418, 0.193, 0.2867], ["C", "2a", 0.4586, 0.7726, 0.3217], ["H", "2a", 0.0536, 0.5471, 0.7939], ["H", "2a", 0.057, 0.8305, 0.4879], ["H", "2a", 0.1116, 0.7742, 0.7575], ["H", "2a", 0.2452, 0.9854, 0.3065], ["H", "2a", 0.2729, 0.1024, 0.7551], ["H", "2a", 0.2987, 0.9824, 0.9017], ["H", "2a", 0.2886, 0.7979, 0.1758], ["H", "2a", 0.2912, 0.2326, 0.1704], ["H", "2a", 0.3299, 0.152, 0.365], ["H", "2a", 0.3712, 0.839, 0.7315], ["H", "2a", 0.3992, 0.3185, 0.5936], ["H", "2a", 0.4312, 0.2315, 0.7573], ["H", "2a", 0.4562, 0.6631, 0.8308], ["O", "2a", 0.1054, 0.6874, 0.3969], ["O", "2a", 0.2552, 0.4449, 0.4444], ["O", "2a", 0.3536, 0.603, 0.2387], ["N", "2a", 0.1008, 0.084, 0.7958], ["S", "2a", 0.1759, 0.4191, 0.9521]], "relaxed_in": "r²SCAN+rVV10", "starting_structure": "a measured one from the Crystallography Open Database"}, "values": {"sites": {"C1": {"Vzz_1e21_V_per_m2": 2.96, "asymmetry": 0.51}, "C2": {"Vzz_1e21_V_per_m2": -2.09, "asymmetry": 0.9}, "C3": {"Vzz_1e21_V_per_m2": 3.86, "asymmetry": 0.64}, "C4": {"Vzz_1e21_V_per_m2": 2.29, "asymmetry": 0.89}, "C5": {"Vzz_1e21_V_per_m2": 0.65, "asymmetry": 0.48}, "C6": {"Vzz_1e21_V_per_m2": 5.21, "asymmetry": 0.04}, "C7": {"Vzz_1e21_V_per_m2": 0.71, "asymmetry": 0.5}, "C8": {"Vzz_1e21_V_per_m2": 0.9, "asymmetry": 0.26}, "H1": {"Vzz_1e21_V_per_m2": 2.8, "asymmetry": 0.02, "isotope": "2H", "quadrupole_coupling_size_MHz": 0.194, "highest_NQR_line_MHz": 0.146}, "H2": {"Vzz_1e21_V_per_m2": 2.81, "asymmetry": 0.03, "isotope": "2H", "quadrupole_coupling_size_MHz": 0.194, "highest_NQR_line_MHz": 0.147}, "H3": {"Vzz_1e21_V_per_m2": 2.83, "asymmetry": 0.03, "isotope": "2H", "quadrupole_coupling_size_MHz": 0.196, "highest_NQR_line_MHz": 0.148}, "H4": {"Vzz_1e21_V_per_m2": 2.72, "asymmetry": 0.01, "isotope": "2H", "quadrupole_coupling_size_MHz": 0.188, "highest_NQR_line_MHz": 0.142}, "H5": {"Vzz_1e21_V_per_m2": 3.21, "asymmetry": 0.2, "isotope": "2H", "quadrupole_coupling_size_MHz": 0.222, "highest_NQR_line_MHz": 0.178}, "H6": {"Vzz_1e21_V_per_m2": 2.58, "asymmetry": 0.06, "isotope": "2H", "quadrupole_coupling_size_MHz": 0.178, "highest_NQR_line_MHz": 0.136}, "H7": {"Vzz_1e21_V_per_m2": 2.79, "asymmetry": 0.03, "isotope": "2H", "quadrupole_coupling_size_MHz": 0.193, "highest_NQR_line_MHz": 0.146}, "H8": {"Vzz_1e21_V_per_m2": 2.8, "asymmetry": 0.03, "isotope": "2H", "quadrupole_coupling_size_MHz": 0.194, "highest_NQR_line_MHz": 0.147}, "H9": {"Vzz_1e21_V_per_m2": 2.85, "asymmetry": 0.03, "isotope": "2H", "quadrupole_coupling_size_MHz": 0.197, "highest_NQR_line_MHz": 0.149}, "H10": {"Vzz_1e21_V_per_m2": 2.83, "asymmetry": 0.04, "isotope": "2H", "quadrupole_coupling_size_MHz": 0.196, "highest_NQR_line_MHz": 0.149}, "H11": {"Vzz_1e21_V_per_m2": 2.77, "asymmetry": 0.04, "isotope": "2H", "quadrupole_coupling_size_MHz": 0.192, "highest_NQR_line_MHz": 0.146}, "H12": {"Vzz_1e21_V_per_m2": 2.87, "asymmetry": 0.04, "isotope": "2H", "quadrupole_coupling_size_MHz": 0.198, "highest_NQR_line_MHz": 0.151}, "H13": {"Vzz_1e21_V_per_m2": 2.76, "asymmetry": 0.03, "isotope": "2H", "quadrupole_coupling_size_MHz": 0.191, "highest_NQR_line_MHz": 0.144}, "O1": {"Vzz_1e21_V_per_m2": 16.2, "asymmetry": 0.46, "isotope": "17O", "quadrupole_coupling_size_MHz": 10.0, "highest_NQR_line_MHz": 2.9}, "O2": {"Vzz_1e21_V_per_m2": -12.9, "asymmetry": 0.13, "isotope": "17O", "quadrupole_coupling_size_MHz": 8.01, "highest_NQR_line_MHz": 2.4}, "O3": {"Vzz_1e21_V_per_m2": -12.8, "asymmetry": 0.64, "isotope": "17O", "quadrupole_coupling_size_MHz": 7.93, "highest_NQR_line_MHz": 2.23}, "N": {"Vzz_1e21_V_per_m2": -8.96, "asymmetry": 0.33, "Vzz_axis": "at 87° to the line to its nearest atom, an H", "isotope": "14N", "quadrupole_coupling_size_MHz": 4.43, "highest_NQR_line_MHz": 3.69}, "S": {"Vzz_1e21_V_per_m2": -17.6, "asymmetry": 0.98, "isotope": "33S", "quadrupole_coupling_size_MHz": 29.5, "highest_NQR_line_MHz": 17.0}}}, "ground_state": {"method": "r²SCAN+rVV10", "program": "dft", "energy_above_hull_meV_per_atom": 159, "magnetic_order": "none"}, "notes_on_the_results": {"notes": ["By Löwdin's projections, N's p orbital along the axis of Vzz holds 1.65 electrons, and the two across it 1.23 each on average. These counts move charge from anions to cations, so they compare only between sites with like neighbours, and to about 0.03 electron. In our tests such counts followed large changes of a gradient, but not always those of about 10%.", "Where the asymmetry is near 1, Vzz's sign and axis say little.", "The remaining notes are on the crystal's structure and ground state.", "Its volume ends 6% smaller than in the measured structure from which it began. The calculation leaves out thermal and zero-point expansion."]}, "run_times": {"this_property": ["r²SCAN+rVV10 single point with electric field gradients (52 atoms, 96 k-points): 24 s on 16 vCPUs (Intel Xeon).", "r²SCAN+rVV10 single point (52 atoms, 96 k-points): 60 s on 16 vCPUs (Intel Xeon).", "Together these used 22 vCPU-minutes."]}}